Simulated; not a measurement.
{"series": "Selective deposition: AlMe₃ [trimethylaluminium], after each inhibitor, on two surfaces. The first is bare Cu(111), and the second is amorphous SiO₂ with 4.1 OH per nm²", "what_changes": "the inhibitor", "about": "These values are gathered from the members' own records, and the series may have further members that aren't given here. A pair of members is compared in the methods that have both. The methods disagree on it if two put it in opposite orders, each by more than any stated margin, and it's otherwise too close to tell if one is within that margin. Signs are counted likewise. A percentage is null where the mean size is within the margin. Agreement between methods doesn't show that they're right.", "quantities": [{"quantity": "the inhibitor's binding energy on the first clean surface less that on the second, in eV, which is negative where the first binds it more strongly", "methods_and_checks": ["Plane-wave PAW DFT, on periodic slabs. Learned potentials quenched any glass and proposed the poses and paths, and r²SCAN+rVV10 refined the lowest, so it gives the structures, bond lengths and charges. The other functionals' energies are single points on those structures, with hybrids only where the slab has a gap. A lower pose or path may exist, and only a few sorts of first reaction were searched. This method's transition states missed our check against measurements: r²SCAN+rVV10 put 18 of 19, mostly of small molecules on silicon and metals, lower against the gas than experiments do, and was off by 0.38 eV on average (76% of their mean size, or 3.7 decades in a rate at 250 °C), and rev-vdW-DF2 by 0.30 eV (59%). A second check judged r²SCAN+rVV10's mean errors by pass marks that we fixed beforehand. Its measurements are mostly of small molecules, and its desorptions mostly of weakly bound ones, near 200 K. The 55 free-energy barriers to desorption from metals were 22% off, mostly too high, which passes, but is no better than guessing one value for all (rev-vdW-DF2 was 30% off, mostly too low, and misses). Without Au and Ag r²SCAN+rVV10's error is 32%, which would miss. The 31 on bare oxides and graphite were 18% off, which passes (rev-vdW-DF2 was 29% off, and misses). The 20 prefactors of desorption were 1.5 decades off, mostly too high, which only just passes, but is no better than guessing one value for all. The 16 free-energy barriers to a first reaction on metals were 26% off, mostly too low, which misses (rev-vdW-DF2 was 26% off, mostly too low, and misses). The 14 free-energy barriers to a layer's decomposition on metals were 51% off, mostly too high, which misses, and is no better than guessing one value for all (rev-vdW-DF2 was 50% off, and misses). The worst was four times too high, in a perfect layer that left its fragments no free site, and 3 more layers gave no value. The 10 chances that a precursor reacts at a collision were 4.2 decades off, too high in 8, which misses, and is no better than guessing one value for all (rev-vdW-DF2 was 4.0 decades off, too high in 8, and misses). About half of those references are our estimates from the dose that saturates a face, whereas the calculation is for its best site. The 12 chances that H₂ or CH₄ reacts at a collision with a metal were 1.6 decades off, too high in 12, which passes (rev-vdW-DF2 was 1.0 decades off, too high in 10, and passes). The 43 full layers' densities were 27% off, which misses. On metals the outcome was right for 42 of 43 molecules that react on heating, and 18 of 27 that leave whole, which misses. Another 5 of its slowest cases hadn't ended. No rate was checked for a precursor of Mo, Ru or Hf, on a native oxide, or for any precursor on a layer. These are calculated steps on ideal slabs, and no forecast of whether or where a film grows, even where the methods agree. A rule that we built on such steps called 22 of 50 published cases of selective deposition rightly (44%), where always saying “no selectivity” gets 25."], "members": [{"member": "AcOH [acetic acid]", "r²SCAN+rVV10": 0.43, "rev-vdW-DF2": 0.58, "optB88-vdW": 0.66}, {"member": "BuSH [butanethiol]", "r²SCAN+rVV10": -0.2, "rev-vdW-DF2": -0.01, "optB88-vdW": 0.15}, {"member": "SiMe₂(NMe₂)₂ [bis(dimethylamino)dimethylsilane]", "r²SCAN+rVV10": 0.14, "rev-vdW-DF2": 0.46, "optB88-vdW": 0.51}, {"member": "SiMe₃(NMe₂) [(dimethylamino)trimethylsilane]", "r²SCAN+rVV10": 0.15, "rev-vdW-DF2": 0.4, "optB88-vdW": 0.49}, {"member": "aniline", "r²SCAN+rVV10": -0.05, "rev-vdW-DF2": 0.17, "optB88-vdW": 0.34}], "agreement": {"margin": 0.05, "all methods": {"on_each_member's_sign": {"agree": 3, "disagree": 1, "too_close_to_tell": 1}, "on_each_pair's_order": {"agree": 9, "disagree": 0, "too_close_to_tell": 1}}, "rev-vdW-DF2 against r²SCAN+rVV10": {"on_each_member's_sign": {"agree": 3, "disagree": 0, "too_close_to_tell": 2}, "on_each_pair's_order": {"agree": 9, "disagree": 0, "too_close_to_tell": 1}, "mean_difference": 0.226, "mean_absolute_difference_as_percent_of_the_mean_size": 116.5, "mean_absolute_difference_in_changes_between_members_as_percent_of_their_mean_size": 27.4}, "optB88-vdW against r²SCAN+rVV10": {"on_each_member's_sign": {"agree": 3, "disagree": 1, "too_close_to_tell": 1}, "on_each_pair's_order": {"agree": 9, "disagree": 0, "too_close_to_tell": 1}, "mean_difference": 0.336, "mean_absolute_difference_as_percent_of_the_mean_size": 173.2, "mean_absolute_difference_in_changes_between_members_as_percent_of_their_mean_size": 24.0}}}]}